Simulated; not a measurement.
{"formula": "Li3Pm2TbSe6", "space_group": "C2/m", "property": "refractive index and optical absorption", "method": {"name": "r²SCAN by independent particles, moved to HSE06's gap, without excitons, local fields, phonons or spin–orbit coupling", "program": "our DFT code", "known_error": "We have no test with 4f electrons held in the core, and in our tests on 54 other crystals with direct gaps over 1.2 eV, it missed the refractive index measured below the gap by 3% on average."}, "notes": ["The 4f electrons of Pm and Tb are held in the core, so every transition from or to them is missing, and the real crystal can absorb light below these onsets.", "The onsets share the error of HSE06's gap. In our tests on six semiconductors with 4f electrons in the core, HSE06's gap was narrower than the measured one, mostly an edge of absorption, by 0.35 eV on average and by up to 0.6.", "Coordinates of k are in the reciprocal axes of the conventional cell.", "The remaining notes are on the crystal's structure and ground state.", "Pm and Tb are calculated as trivalent, with their 4f electrons held in the core, so those moments and levels are left out. Their PAW files are pslibrary's, regenerated with an added f projector that was set by agreement with VASP.", "The gap in r²SCAN is typically 20 to 30% too narrow, by our tests."], "caution": "Some of these results are doubtful; see the notes after them.", "values": {"refractive_index_at_long_wavelengths": 2.49, "electronic_permittivity": 6.2, "refractive_index_at_589_nm": 2.68, "refractive_index_at_589_nm_by_polarisation": {"perpendicular to the ab plane": 2.58, "along a": 2.73, "along b": 2.73}, "birefringence_at_long_wavelengths": 0.11, "birefringence_at_589_nm": 0.148, "abbe_number": null, "onset_of_direct_absorption_at_1_per_μm_eV": 3.25, "onset_above_band_gap_eV": 1.05, "onset_of_direct_absorption_at_10_per_μm_eV": 3.32, "direct_absorption_at_589_nm_per_μm": 0, "efficiency_of_an_ideal_solar_cell_0.5_μm_thick_by_direct_absorption_percent": 1.7}, "structure": {"cell": {"a": 7.168, "b": 12.416, "c": 6.939, "beta": 110.1}, "sites": [["Li", "2a", 0, 0, 0], ["Li", "4g", 0, 0.336, 0], ["Pm", "4h", 0, 0.1669, 0.5], ["Tb", "2d", 0, 0.5, 0.5], ["Se", "4i", 0.257, 0, 0.7543], ["Se", "8j", 0.2489, 0.3362, 0.7555]], "relaxed_in": "r²SCAN", "starting_structure": "a calculated one from the Alexandria database"}, "ground_state": {"method": "r²SCAN", "program": "our DFT code", "energy_above_hull_meV_per_atom": 1, "magnetic_order_without_4f_moments": "none"}, "notes_on_the_results": {"notes": ["Every transition is moved up by 0.44 eV, which makes the least direct gap 2.76 eV, as in HSE06. The band gap in HSE06 is 2.20 eV, and without phonons nothing is absorbed between the two.", "The transition across r²SCAN's least direct gap, at the zone-boundary point k = (0.5, 0.5, −0.5), is forbidden or nearly so: its Kane energy 2|p|²/m is under 0.01 eV. The first transition at that point whose mean Kane energy is 1 eV or more lies 0.52 eV higher.", "Direct absorption that is under 1 per μm, but can still matter in a thick piece, begins at the least direct gap of 2.76 eV.", "The polarisations' onsets lie close together: their spread, from where one reaches 1 per μm to where all do, is 0.02 eV.", "Up to 10 eV, the mean ε₂, smoothed by 0.1 eV, has peaks of 11 at 3.9 eV and 11 at 6.2 eV.", "The mean index rises by 0.1793 from 656 to 486 nm, for an Abbe number of 9.4, which doesn't count, since with phonons the crystal would absorb some of that light across its indirect gap.", "Sunlight (AM1.5G) offers 10.6 mA/cm² above the band gap of 2.20 eV, of which a film 500 nm thick on a mirror, with no reflection at its front, absorbs 1.0 by direct transitions. With only the radiative loss of a perfect absorber with that gap, a film's efficiency would be 1.7%. With so indirect a gap a real film also absorbs with a phonon's help, as silicon does, and could be far more efficient."]}, "run_times": {"this_property": ["Our DFT code, HSE06 single point with band energies (12 atoms, 36 k-points, bands at 3 k-points): 2.3 min on 16 vCPUs (Intel Xeon).", "Our DFT code, r²SCAN single point with independent-particle optics (12 atoms, 4×4×4 k-mesh, 138 bands, k·p interpolation between the k-points): 2.2 min on 4 vCPUs (Intel Xeon).", "Our DFT code, r²SCAN single point with independent-particle optics (12 atoms, 4×4×4 k-mesh, 1 k-point for the optics, 36 empty bands): 27 s on 4 vCPUs (Intel Xeon).", "Together these used 47 vCPU-minutes."]}}